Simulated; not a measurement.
{"formula": "Cs2NaNiCl6", "space_group": "P-3m1", "property": "magnetocrystalline anisotropy and orbital moments", "method": {"name": "r²SCAN with spin–orbit coupling, by second variation with a local stand-in for r²SCAN's exchange–correlation kernel in the spins' response", "program": "dft", "known_error": "On 20 ferromagnetic metals in our tests, given their measured structures and orders, it had the measured easy direction for 15 and the anisotropy constant within a factor of two for 10, but another order can reverse its sign."}, "notes": ["These values belong to the calculated collinear order, which may well not be the real one, and another order would have others.", "The finest k-mesh has 1,296 points, with 152 empty bands and a smearing of 0.1 eV.", "The remaining notes are on the crystal's structure and ground state.", "r²SCAN+U+rVV10 can choose the wrong magnetic order, or give one to a crystal that really has none."], "caution": "The crystal's structure or ground state is in some doubt; see the notes after the results.", "structure": {"cell": {"a": 7.039, "c": 6.343}, "sites": [["Cs", "2d", "1/3", "2/3", 0.2515], ["Na", "1a", 0, 0, 0], ["Ni", "1b", 0, 0, 0.5], ["Cl", "6i", 0.1597, 0.8403, 0.7115]], "relaxed_in": "r²SCAN+U+rVV10 (U = 2.4 eV on Ni)", "starting_structure": "a calculated one, made by putting other elements into a structure from the Materials Project or the Crystallography Open Database and relaxing it with the learned potential PET-OMat"}, "values": {"anisotropy_constant_MJ_per_m3": null}, "ground_state": {"method": "r²SCAN+U+rVV10", "program": "dft", "energy_above_hull_meV_per_atom": 68, "magnetic_order": "ferromagnetic", "kind_of_order_is_decided_in_this_method": false}, "notes_on_the_results": {"notes": ["None of the figures below is given as a value, since it is an oxide or a halide that comes out as a metal, which is often false and then spoils the anisotropy.", "Spin–orbit coupling is added to the collinear state by second variation. In r²SCAN the spin moments within atomic spheres are Ni 1.08 μB. This calculation leaves out the U, so its moments and gap differ from the ground state's.", "The spins come out lying in the plane at right angles to c. Along c they cost 0.0149 meV per magnetic atom more, so K = −0.0088 MJ/m³, to within about 0.0026 from the k-points and their smearing.", "Orbital moments within atomic spheres, in second variation, with the spins along c and then along a, and positive where parallel to the atom's spin: Ni 0.054 and 0.052; Cl 0.002 and 0.002 μB.", "The remaining notes are on the crystal's structure and ground state.", "The magnetic order is undecided, since the lowest states are too close to rank with confidence.", "The crystal comes out as a metal with its U, which suits insulators: a U favours moments, and an order of charges or orbitals that would open a gap can be missed."]}, "run_times": {"this_property": ["r²SCAN single point with force-theorem magnetic anisotropy, 4 runs (10 atoms, 162 k-points, spin-polarised): from 20 s to 2.1 min (1,296-point k-mesh for the non-self-consistent bands) on 16 vCPUs, summing to 3.9 min.", "pymatgen, Ewald sums of magnetic dipoles: 1 s on 4 vCPUs (AMD EPYC).", "Together these used 62 vCPU-minutes."]}}